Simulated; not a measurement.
{"formula": "HgRh2Se4", "space_group": "Fd-3m", "property": "point defect", "of": {"defect": "Ni on Rh's site"}, "method": {"name": "r²SCAN supercell at one k-point, searched from several starting structures in PBEsol, corrected for its size, and set against HSE06's band edges", "program": "VASP 6.6.1, with our DFT code for the band edges and the permittivity, and pydefect 0.10.1 for the correction", "known_error": "Twenty-nine levels of Ti to Cu, nearly all in tetrahedral semiconductors, were 0.2 eV from measured ones on average, but both in gaps of over 3.5 eV were 0.8 too high; formation energies were 0.5 eV off for Schottky and Frenkel pairs, nearly all in halides, and a like calculation of neutral oxygen vacancies was 0.8 eV off."}, "notes": ["Charges from +1 to −3 were calculated, in a supercell of 56 atoms whose images lie 10.7 Å apart. There, at one mean-value k-point, away from Γ, VASP relaxed 24 defect structures with PBEsol, and then, with r²SCAN, the best at each charge that the defect held. A relaxation stops, often at its first step in the second functional, once it is predicted to gain under 4 meV more in the first or 8 meV in the second, and that gain is counted. One that runs out of steps may have up to 50 meV left. The size correction (after Kumagai and Oba) uses a static permittivity of 19.0, from our DFT code's perturbation theory with r²SCAN. That functional gives this crystal a direct gap of only 0.50 eV, so the permittivity is a rough one, from a coarse k-mesh that avoids the points of high symmetry.", "Where Ni has a partly filled d or f shell, its levels are less sure, since r²SCAN misplaces such a shell. This method has missed carriers that trap themselves on low-spin Co in its oxides, so it may miss one on Rh here, and a level near a band edge may in truth be deeper.", "Only the nearest neighbours are listed, so longer bonds may be left out."], "caution": "Some of these results are doubtful; see the notes after them.", "structure": {"origin_choice": 2, "cell": {"a": 10.717}, "sites": [["Hg", "8a", 0.125, 0.125, 0.125], ["Rh", "16d", 0.5, 0.5, 0.5], ["Se", "32e", 0.268, 0.268, 0.268]], "relaxed_in": "r²SCAN", "starting_structure": "a calculated one, made by putting other elements into a structure from the Materials Project or the Crystallography Open Database and relaxing it with the learned potential PET-OMat"}, "values": {"host_band_gap_eV": 0.95, "stable_charges": null, "transition_levels": [{"charges": "0/-1", "above_valence_band_eV": null, "below_conduction_band_eV": null}], "formation_energy_with_fermi_level_at_valence_band_top_eV": {"0": null, "-1": 0.88}, "formation_energy_with_fermi_level_in_mid_gap_eV": 0.4, "growth_for_these_energies": {"favours_the_defect": "most", "chemical_potentials_from_elements_at_0_K_eV": {"Ni": -0.24, "Rh": -0.59}, "in_equilibrium_with": ["elemental Hg", "solid HgRh₄Se₈ (structure by analogy)", "solid HgSe from the Materials Project", "solid HgNi₂Se₃ (structure by analogy)"]}, "unpaired_electrons": {"0": 1, "-1": 2}}, "ground_state": {"method": "r²SCAN", "program": "our DFT code", "energy_above_hull_meV_per_atom": 2, "magnetic_order": "none"}, "notes_on_the_results": {"notes": ["Aligned by the mean electrostatic potential, HSE06's valence-band top lies 0.28 eV below r²SCAN's, and its conduction-band bottom 0.26 eV above r²SCAN's, whose gap is 0.40 eV with the supercell's settings. These values leave out spin–orbit coupling, which narrows the ground state's gap by 0.09 eV. Unless it is said below, a deep level stays put while those edges move, so its depth changes by that edge's shift.", "It isn't clear whether one of its orbitals shifts with a band edge from r²SCAN to HSE06, which leaves its donor level (between 0.52 and 0.89 eV below the conduction-band bottom) unsettled.", "At a charge of −1, with two unpaired electrons and 65% of the atoms' spin on one Ni, it has 6 Se at 2.48 Å, where Rh had 6 Se at 2.50 Å. At a charge of +1, it has 6 Se at 2.45 Å, where Rh had 6 Se at 2.50 Å.", "These energies put the crystal 2 meV per atom above its competing phases of other formulas, which is within the functional's error, so it is taken as level with them, which narrows the chemical potentials' range or fixes them.", "At a charge of 0 the defect can capture a hole from the valence-band top, which frees 0.63 eV. Its luminescence isn't settled, since its level (+1/0) turns on whether one of its orbitals moves with a band edge, which is in doubt, so these numbers are only for information. The atoms then move, by 1.8 amu^½ Å in mass-weighted distance, and give 0.08 eV to phonons, so the emission peaks at 0.55 eV. They relax too little within the cell for the phonons' energy to be told from noise, but by a classical estimate the band is 0.15 eV wide at half its height at 300 K. As it came, that energy is 19 meV, for a Huang–Rhys factor of 4.2, which is only for information. The two states' parabolas cross 0.98 eV up, which is the classical barrier to capture without light. Any error in HSE06's gap passes into these energies. This capture is at the level (+1/0), 0.63 eV above the valence-band top and 0.32 eV below the conduction-band bottom. That isn't among the levels above, since the state at a charge of 0 misses being stable by 0.20 eV where it comes nearest. In that state, with one unpaired electron and 76% of the atoms' spin on one Ni, it has 6 Se at 2.45 to 2.50 Å, where Rh had 6 Se at 2.50 Å.", "The charge 0 misses being stable by 0.20 eV. But its hole is taken to move with the valence-band top from r²SCAN to HSE06, which adds 0.28 eV, while those at +1 aren't, in much the same structure. So it may be stable, and its energy and levels aren't settled. Whether a charge more positive than 0 is stable isn't known, since that turns on an energy that this method can't give.", "These numbers aren't settled, and are only for information. The charges that came out stable are +1 and −1. With the Fermi level at the valence-band top, the formation energy came out at 0.02 eV at a charge of +1 and 0.65 eV at 0. Counted from the valence-band top, the runs put the level (+1/−1) at 0.43 eV.", "With the Fermi level at the valence-band top, the formation energy is 4.61 eV at a charge of −3. By these runs that charge is never stable, and in a larger cell the defect may not keep it.", "With the Fermi level less than 0.07 eV below the conduction-band bottom its energy is below zero, so it would form until it had pushed the Fermi level back.", "The remaining notes are on the crystal's structure and ground state.", "In r²SCAN, a gap as narrow as this crystal's is often half the real one, or less."]}, "run_times": {"this_property": ["Our DFT code, r²SCAN single point (14 atoms, 3×3×3 k-mesh): 9 s on 4 vCPUs (Intel Xeon).", "Our DFT code, HSE06 single point with band energies (14 atoms, 4×4×4 k-mesh, bands at 2 k-points): 2.0 min on 16 vCPUs (Intel Xeon).", "Our DFT code, HSE06 single point (14 atoms, 4×4×4 k-mesh): 22 s on 16 vCPUs (AMD EPYC).", "Our DFT code, r²SCAN single point with band energies (14 atoms, 4×4×4 k-mesh, bands at 4 k-points): 17 s on 4 vCPUs (Intel Xeon).", "Our DFT code, r²SCAN DFPT permittivity and Born charges with their ground state (14 atoms, 3×3×3 k-mesh): 8.6 min on 4 vCPUs (Intel Xeon).", "Our DFT code, r²SCAN DFPT Γ-point phonons with their ground state (14 atoms, 3×3×3 k-mesh): 14 min on 16 vCPUs (Intel Xeon).", "pydefect, finite-size charge corrections, 26 runs: 2 to 3 s each on 4 vCPUs (Intel Xeon), summing to 55 s.", "Its runs, timed or not, include those on the perfect crystal, and any on an element, but not those behind its hull of competing phases."]}}